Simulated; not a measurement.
{"material": "amorphous C₉₅H₅ at 3.152 g/cm³", "family": "covalent amorphous films", "design": {"base": "C", "second": "H", "second_percent": 5, "third": null, "third_percent": 0, "fourth": null, "fourth_percent": 0, "packing": 93}, "nominal_atomic_percent": {"C": 95.0, "H": 5.0}, "method": "One cell of this glass, which learned potentials quenched from the melt and DFT then relaxed. One cell's values scatter about the glass's. Springs hindered gas molecules from forming while it was hot, and where there is Si they also hinder any O from bonding to C or H. The density is an input. So fast a quench leaves far more dangling bonds than a real film has, and the composition may really crystallise or unmix. VASP then calculated the cells in r²SCAN+rVV10 at one k-point, without spin. A cell counts as relaxed if no force is over 0.15 eV/Å. A learned potential proposes how the ions follow a strain or a field, and directions in which it slides are pinned. That can leave one cell's modulus a fifth too high. The moduli are Voigt's averages, an upper bound. Neighbours are counted within 0.4 Å of the sum of their covalent radii but not across four-membered rings, and their means are over the atoms other than hydrogen. The mean bond length averages each kind of bond's median, and leaves out bonds to hydrogen. The formation energy is from the elements' crystals and molecules, whose runs had their own cutoff and k-meshes, with no correction. The electrons' responses are plain r²SCAN's. The spectrum is of independent electrons on a finer mesh, with the empty bands raised by HSE06's shift. The index is at 633 nm, from ε∞ in a finite field, with that spectrum's dispersion. A defect's absorption can pull a cell's index below √ε∞.", "check_against_measurements": {"summary": "Against measurements on deposited films, at their measured densities, this method's mean error, and its root-mean-square error in a change, were: Young's modulus 15% high and 31% (9 cases, and 4 with no value); index 31% high and 76% (10 cases, and 7 with no value); dielectric constant κ 4% low and 23% (13 cases, and 1 with no value). Over amorphous materials of all sorts, they were 1% high and 2% for 50 bond lengths, and 1% high and 13% for 53 coordination numbers. The index did no better than predicting no change. No formation energy or thermal conductivity was compared.", "properties": {"Young's modulus": {"bar": "missed, with an error in a change of 31%, against a bar of 22% and 143% for predicting no change", "least_change_taken_as_resolved": "37%"}, "dielectric constant κ": {"bar": "missed, with an error in a change of 23%, against a bar of 15% and 40% for predicting no change", "least_change_taken_as_resolved": "27%"}, "mean bond length": {"bar": "missed, with an error in a change of 2.7% among films, against a bar of 2% and 22% for predicting no change", "least_change_taken_as_resolved": "4%"}, "mean coordination number": {"bar": "missed, with an error in a change of 13% (15% among films), against a bar of 10% and 69% for predicting no change", "least_change_taken_as_resolved": "17%"}}, "failed": {"refractive index": "an error in a change of 76%, against a bar of 3.5% and 18% for predicting no change"}}, "atoms_in_the_cell": {"C": 99, "H": 6}, "density_g_per_cm3": 3.152, "youngs_modulus_gpa": 763.018, "mean_coordination": 3.717, "mean_bond_length_angstrom": 1.511, "formation_energy_ev_per_atom": 0.551, "pressure_gpa": 17.941, "bulk_modulus_gpa": 378.469, "shear_modulus_gpa": 327.76, "failures": [], "structure_from_the_learned_potential": {"cubic_cell_side_angstrom": 8.571, "positions_angstrom": {"C": [[4.612, 2.732, 2.613], [6.322, 4.113, 7.445], [0.739, 5.704, 1.175], [8.456, 7.379, 6.5], [2.595, 4.276, 1.834], [8.25, 7.396, 2.745], [7.777, 3.454, 1.564], [2.232, 4.52, 5.323], [1.502, 3.577, 7.881], [3.044, 3.47, 5.899], [6.611, 1.267, 2.494], [4.632, 5.157, 1.97], [0.507, 0.154, 6.844], [5.139, 1.45, 6.685], [5.131, 8.129, 8.43], [4.21, 3.19, 0.243], [8.534, 5.057, 6.983], [7.463, 0.826, 0.2], [7.103, 7.605, 1.811], [7.376, 6.971, 0.524], [2.46, 5.879, 5.736], [3.324, 0.097, 3.084], [3.431, 8.433, 1.653], [8.291, 5.52, 4.694], [3.509, 2.361, 4.974], [8.228, 4.618, 0.77], [2.13, 0.607, 3.848], [2.763, 1.401, 6.998], [1.802, 6.434, 3.261], [0.276, 6.8, 0.254], [1.96, 2.686, 6.691], [8.221, 3.208, 5.352], [2.105, 1.986, 4.435], [2.32, 8.226, 5.163], [0.042, 4.042, 7.984], [1.129, 0.913, 2.707], [8.29, 4.625, 5.729], [8.327, 5.07, 3.402], [4.026, 3.735, 1.657], [0.317, 8.527, 2.006], [6.487, 7.508, 4.51], [4.658, 5.45, 4.407], [3.902, 1.245, 5.961], [7.844, 0.62, 4.629], [0.277, 0.599, 8.272], [4.577, 5.752, 8.244], [0.459, 6.109, 2.618], [5.748, 7.218, 2.198], [5.551, 1.953, 1.939], [1.93, 1.712, 1.73], [7.518, 2.356, 6.382], [5.559, 2.208, 0.48], [4.178, 4.25, 6.468], [1.956, 3.002, 2.173], [4.263, 7.223, 7.547], [5.499, 3.623, 6.474], [2.042, 6.163, 7.215], [4.023, 5.769, 5.666], [6.872, 5.557, 0.714], [2.273, 5.311, 0.855], [2.822, 1.004, 0.832], [0.981, 2.278, 5.552], [7.382, 2.975, 4.08], [1.74, 6.865, 4.791], [2.724, 7.524, 7.693], [4.591, 7.2, 6.111], [4.933, 1.125, 8.133], [6.066, 2.317, 5.987], [3.99, 6.1, 0.994], [4.021, 5.356, 3.273], [7.777, 3.765, 2.923], [5.998, 5.192, 8.206], [4.637, 2.61, 3.996], [1.85, 3.048, 3.529], [5.96, 2.371, 4.533], [8.495, 1.178, 5.893], [6.006, 5.673, 2.0], [7.068, 2.376, 0.308], [7.033, 1.511, 3.844], [4.303, 8.255, 3.911], [6.98, 7.543, 6.811], [0.873, 8.12, 0.647], [0.186, 6.901, 5.069], [2.021, 0.054, 6.684], [7.932, 7.771, 4.188], [0.512, 6.358, 7.379], [3.842, 8.33, 5.292], [6.053, 7.389, 5.85], [3.837, 4.488, 7.872], [2.339, 8.178, 0.514], [7.467, 3.146, 7.686], [5.52, 7.693, 3.551], [6.646, 7.955, 8.169], [2.382, 4.864, 8.034], [2.029, 4.278, 4.045], [7.461, 0.459, 1.637], [2.585, 5.179, 3.098], [4.595, 7.57, 1.236], [3.54, 1.685, 8.333]], "H": [[0.432, 1.628, 3.105], [2.236, 7.213, 2.68], [6.528, 5.333, 2.866], [0.814, 1.524, 8.41], [5.725, 5.31, 4.487], [1.696, 2.998, 0.191]]}}, "structure_relaxed_by_dft": {"cubic_cell_side_angstrom": 8.571, "positions_angstrom": {"C": [[4.6, 2.726, 2.619], [6.263, 4.019, 7.516], [0.73, 5.703, 1.167], [8.466, 7.393, 6.493], [2.587, 4.27, 1.834], [8.249, 7.388, 2.737], [7.794, 3.45, 1.569], [2.19, 4.545, 5.336], [1.488, 3.58, 7.873], [2.998, 3.493, 5.904], [6.622, 1.254, 2.506], [4.637, 5.137, 1.968], [0.525, 0.156, 6.838], [5.093, 1.71, 6.745], [5.131, 8.15, 8.408], [4.193, 3.184, 0.26], [8.53, 5.054, 6.972], [7.455, 0.807, 0.195], [7.107, 7.589, 1.805], [7.371, 6.966, 0.51], [2.477, 5.901, 5.731], [3.351, 0.09, 3.08], [3.431, 8.421, 1.655], [8.282, 5.531, 4.692], [3.502, 2.382, 4.97], [8.219, 4.62, 0.759], [2.147, 0.612, 3.847], [2.761, 1.417, 6.999], [1.808, 6.448, 3.249], [0.27, 6.8, 0.247], [1.94, 2.688, 6.69], [8.226, 3.208, 5.336], [2.119, 1.993, 4.431], [2.351, 8.245, 5.162], [0.037, 4.035, 7.977], [1.134, 0.896, 2.727], [8.279, 4.629, 5.717], [8.357, 5.065, 3.403], [4.009, 3.733, 1.66], [0.317, 8.523, 1.996], [6.501, 7.514, 4.506], [4.67, 5.406, 4.418], [3.899, 1.304, 5.971], [7.872, 0.615, 4.614], [0.281, 0.59, 8.268], [4.566, 5.746, 8.239], [0.46, 6.108, 2.615], [5.754, 7.206, 2.182], [5.553, 1.957, 1.963], [1.92, 1.714, 1.735], [7.541, 2.347, 6.369], [5.552, 2.206, 0.511], [4.14, 4.233, 6.485], [1.929, 3.0, 2.167], [4.269, 7.218, 7.538], [5.359, 3.375, 6.627], [2.041, 6.173, 7.211], [4.047, 5.755, 5.675], [6.876, 5.553, 0.687], [2.235, 5.304, 0.859], [2.795, 1.008, 0.828], [0.985, 2.274, 5.54], [7.378, 2.975, 4.075], [1.763, 6.886, 4.783], [2.724, 7.528, 7.691], [4.611, 7.219, 6.106], [4.927, 1.147, 8.156], [6.13, 2.298, 5.933], [4.01, 6.103, 0.996], [4.029, 5.325, 3.282], [7.792, 3.765, 2.916], [5.978, 5.144, 8.192], [4.636, 2.631, 4.009], [1.826, 3.056, 3.534], [5.987, 2.406, 4.507], [8.514, 1.178, 5.889], [6.015, 5.66, 1.987], [7.07, 2.345, 0.309], [7.06, 1.505, 3.839], [4.33, 8.268, 3.908], [6.994, 7.56, 6.813], [0.872, 8.117, 0.64], [0.209, 6.91, 5.065], [2.038, 0.066, 6.686], [7.952, 7.773, 4.174], [0.506, 6.362, 7.37], [3.882, 8.378, 5.308], [6.074, 7.431, 5.849], [3.806, 4.489, 7.888], [2.348, 8.172, 0.523], [7.468, 3.118, 7.685], [5.537, 7.686, 3.542], [6.653, 7.975, 8.169], [2.362, 4.87, 8.036], [1.982, 4.293, 4.039], [7.467, 0.443, 1.637], [2.578, 5.187, 3.103], [4.606, 7.578, 1.225], [3.523, 1.699, 8.354]], "H": [[0.426, 1.597, 3.122], [2.216, 7.221, 2.641], [6.546, 5.315, 2.853], [0.816, 1.52, 8.414], [5.744, 5.291, 4.489], [1.702, 3.012, 0.184]]}}, "run_times": ["melt and quenches on learned NEPs in LAMMPS, and an anneal on PET-MAD-S 1.6, 6 runs (101 to 106 atoms): 7,934 to 8,617 s each on 4 vCPUs (AMD EPYC).", "r²SCAN+rVV10 relaxation in VASP, 5 runs (101 to 106 atoms): 252 to 385 s each on 16 vCPUs (AMD EPYC, Intel Xeon).", "a step, with no result, 3 runs: 33 to 2,043 s each on 16 vCPUs (AMD EPYC, Intel Xeon).", "r²SCAN+rVV10 elastic constants in VASP, 5 runs (101 to 106 atoms): 285 to 948 s each on 16 vCPUs (AMD EPYC, Intel Xeon).", "HSE06 levels in VASP, 3 runs (101 to 106 atoms): 40 to 535 s each on 16 vCPUs (AMD EPYC, Intel Xeon).", "r²SCAN optical spectrum in VASP, 3 runs (101 to 106 atoms): 401 to 555 s each on 16 vCPUs (AMD EPYC)."]}